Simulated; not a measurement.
{"formula": "ICl", "space_group": "P2_1/c", "property": "relaxed structure and ground state", "method": {"name": "PBE+D3", "program": "dft", "in_general": "The crystal is relaxed with density functional theory in a plane-wave PAW code, using PBE+D3, with spin. That is PBE, a GGA functional, with the D3(BJ) correction for dispersion forces. DFT starts from a learned potential's guess (PET-MAD or PET-OMat) where that lies near the starting structure, and from the starting structure too where the guess goes far. A few collinear magnetic orders are tried wherever a moment survives, and the relaxation keeps the starting symmetry unless such an order lowers it. All this is at 0 K, for perfectly ordered crystals, without zero-point energy, spin–orbit coupling or a Hubbard U."}, "values": {"volume_Å3_per_atom": 34.23, "density_g_per_cm3": 3.94, "formation_energy_eV_per_atom": -0.237, "band_gap_eV": 1.64, "least_direct_gap_eV": 1.74, "magnetic_order": "none"}, "structure": {"cell": {"a": 11.875, "b": 4.357, "c": 11.788, "beta": 116.1}, "sites": [["I", "4e", 0.1866, 0.1274, 0.1113], ["I", "4e", 0.2926, 0.6184, 0.8651], ["Cl", "4e", 0.0924, 0.1468, 0.3848], ["Cl", "4e", 0.4691, 0.6535, 0.3462]], "relaxed_in": "PBE+D3", "starting_structure": "a measured one from the Crystallography Open Database", "before_relaxation": {"space_group": "P2_1/c", "cell": {"a": 12.357, "b": 4.38, "c": 11.9, "beta": 117.45}, "sites": [["I", "4e", 0.179, 0.134, 0.091], ["I", "4e", 0.297, 0.632, 0.861], ["Cl", "4e", 0.084, 0.152, 0.378], ["Cl", "4e", 0.462, 0.642, 0.342]]}}, "measured": ["Measured at an unlisted temperature: a = 12.357 Å, b = 4.380 Å, c = 11.900 Å and β = 117.45° (Wyckoff, Crystal Structures, volume 1, 1963; COD 9008992). The relaxed volume is 4.2% smaller. In the measured cell, the relaxed fractional coordinates put every atom within 0.22 Å of its measured place. One I atom's nearest Cl in the measured crystal lies at 2.44 Å, and in the relaxed one those two lie 2.59 Å apart. Either the calculation or the measurement may be at fault, since published coordinates are often much less sure than the cell."], "notes_on_the_results": {"notes": ["Relaxed ICl: space group P2_1/c, 16 atoms in the primitive cell, 34.23 Å³ per atom, 3.94 g/cm³", "Neighbours: I1 has 1 Cl at 2.59 Å and 1 I at 2.89 Å (Cl–I–I 179°). I2 has 2 Cl at 2.42 and 2.74 Å and 1 I at 2.89 Å. Cl1 has 2 I at 2.59 and 2.74 Å (104° apart). Cl2 has 1 I at 2.42 Å.", "The strongest bonds, judged by their lengths, form chains, and the shortest contact between those is Cl–Cl at 3.45 Å.", "DFT ends in this structure both from the starting structure and from a learned potential's guess.", "Formation energy: −0.237 eV per atom, from solid I₂ (space group Cmce) and Cl₂ molecules.", "Magnetism: no moments survive from a start with parallel spins.", "Band gap (PBE+D3): 1.64 eV, indirect, from a point near k = (0.11, 0, 0.26) to a point near k = (0.52, 0.03, −0.44). At their nearest, the two edges' k-points lie 0.29 Å⁻¹ apart. The least direct gap is 1.74 eV, at a point near k = (0.29, 0.01, −0.49). Here k is in the reciprocal axes of the conventional cell."]}, "run_times": {"this_calculation": ["PBE+D3 single point, 2 runs (16 atoms, spin-polarised): 11 s (18 k-points) and 12 s (24 k-points) on 4 vCPUs (AMD EPYC).", "PBE+D3 relaxation, 2 runs (16 atoms): 13 s (15 k-points, 8 steps) and 29 s (18 k-points, 13 steps) on 4 vCPUs (AMD EPYC).", "PBE+D3 relaxation (16 atoms, 84 k-points, 2 steps): 12 s on 16 vCPUs (AMD EPYC).", "PBE+D3 single point with band energies (16 atoms, 24 k-points, bands at 54 k-points): 13 s on 16 vCPUs (Intel Xeon).", "PBE+D3 single point with band energies, 2 runs (16 atoms, 24 k-points): 13 s (bands at 30 k-points) and 14 s (bands at 35 k-points) on 4 vCPUs (AMD EPYC).", "s-dftd3, D3 dispersion energies at several volumes (16 atoms): 1 s on 4 vCPUs (AMD EPYC).", "Together these used 13 vCPU-minutes."]}}